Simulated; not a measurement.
{"formula": "BaSrCu2Se2F2", "space_group": "P4mm", "property": "electronic permittivity and Born charges", "method": {"name": "HSE06 perturbation theory, with the ions held, on the structure from r²SCAN", "program": "dft", "known_error": "In our tests of HSE06 on 19 crystals without moments, the electronic permittivity was typically 2% from the measured one, and at worst 35% too low."}, "notes": ["The indices and the reflectance, at normal incidence, hold well below the gap and above the vibrations, and the polarisability is by Clausius and Mossotti's relation. A single permittivity is a mean over directions, and the single index and the reflectance follow from the mean electronic permittivity. The principal indices are listed lowest first, and the birefringence is their spread.", "Tensors have x along a and y in the plane of a and b, and a Born tensor is that of the atom at its site's listed position, with a row for each direction of the field. An element's sites are numbered in the structure's order.", "The structure's stability wasn't tested in HSE06.", "The remaining notes are on the crystal's structure and ground state.", "r²SCAN puts Cu's and Ag's filled d levels too high, so such a compound's gap is typically 0.6 to 1.1 eV too narrow, and can close."], "structure": {"cell": {"a": 4.134, "c": 9.022}, "sites": [["Ba", "1a", 0, 0, 0], ["Sr", "1b", 0.5, 0.5, 0.3323], ["Cu", "2c", 0.5, 0, 0.659], ["Se", "1a", 0, 0, 0.501], ["Se", "1b", 0.5, 0.5, 0.8199], ["F", "2c", 0.5, 0, 0.1803]], "relaxed_in": "r²SCAN", "starting_structure": "a calculated one from the Open Quantum Materials Database"}, "values": {"electronic_permittivity": 5.02, "refractive_index": 2.24, "principal_refractive_indices": [2.011, 2.348, 2.348], "birefringence": 0.337, "reflectance_below_the_gap": 0.147, "electronic_polarisability_Å3_per_formula_unit": 21.1, "electronic_permittivity_tensor": [[5.51, 0, 0], [0, 5.51, 0], [0, 0, 4.04]], "born_charges_e": [{"site": "Ba", "mean": 2.91, "tensor": [[2.67, 0, 0], [0, 2.67, 0], [0, 0, 3.39]]}, {"site": "Sr", "mean": 2.86, "tensor": [[2.68, 0, 0], [0, 2.68, 0], [0, 0, 3.23]]}, {"site": "Cu", "mean": 0.83, "tensor": [[1.1, 0, 0], [0, 1.04, 0], [0, 0, 0.35]]}, {"site": "Se1", "mean": -2.0, "tensor": [[-2.36, 0, 0], [0, -2.36, 0], [0, 0, -1.29]]}, {"site": "Se2", "mean": -2.07, "tensor": [[-2.4, 0, 0], [0, -2.4, 0], [0, 0, -1.4]]}, {"site": "F", "mean": -1.68, "tensor": [[-1.45, 0, 0], [0, -1.28, 0], [0, 0, -2.31]]}]}, "ground_state": {"method": "r²SCAN", "program": "dft", "energy_above_hull_meV_per_atom": 6, "magnetic_order": "none"}, "run_times": {"this_property": ["HSE06 single point (8 atoms, 32 k-points): 12 s on 16 vCPUs (AMD EPYC).", "HSE06 DFPT permittivity and Born charges with their ground state (8 atoms, 32 k-points, 256-point k-mesh for the field's response in a reduced basis, 864-point k-mesh for the sum of the electric susceptibility, 18-point k-mesh for the exact exchange in that response): 7.8 min on 32 vCPUs (AMD EPYC).", "Together these used 4.2 vCPU-hours."]}}